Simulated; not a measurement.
{"formula": "Fe2PtAu", "space_group": "Pmmm", "property": "relaxed structure and formation energy", "method": {"name": "r²SCAN", "program": "dft", "known_error": "On magnetic metals in our tests, it missed measured formation enthalpies by 0.08 eV per atom and volumes by 2% on average. Its competing phases and elements may have used any of our builds. Put on one zero, their energies agreed within 0.13 meV per atom in nine of ten, but about one magnetic run in fifty ended in another state."}, "notes": ["A learned potential took the relaxation's first steps, and DFT finished it. No distortion of lower symmetry was looked for, except any that an order of spins or orbitals brings, so the crystal may be unstable against one.", "The values with spin–orbit coupling rest on a further run, with no atom moved and the spins started along c. All the others leave it out.", "The hull is built from a list of measured and predicted phases of these elements, in the same method. Most of those were relaxed by a learned potential and then loosely by DFT, which in a few left the potential's cell as it was.", "In our tests the cohesive energies of 22 transition metals missed by 0.4 eV per atom on average, and a compound carries its elements' errors in proportion.", "The states at the Fermi level are averaged over about 0.1 eV.", "The formation energy is relative to ferromagnetic bcc Fe, fcc Pt and fcc Au.", "Our list of phases has no other structure of this formula, so none was compared.", "r²SCAN puts the magnetic metals Cr, Fe and Co too low in energy beside many of their compounds, so one that has been made can seem unstable, most of all where that element is among its competing phases. In our tests, the formation energies of CoSb, Co₂P, Zr₂Co, HfCo₂, FeGe, FeSi and Cr₃Si lay about 0.1 to 0.2 eV per atom above measured ones, but those of Pt's alloys with Cr or Fe (CrPt₃, FePt, FePt₃ and Fe₃Pt) lay about as far below.", "r²SCAN can give a metal moments that are too large, or that the real one lacks, and can choose the wrong order."], "structure": {"cell": {"a": 2.75, "b": 3.856, "c": 5.456}, "sites": [["Fe", "2q", 0, 0, 0.2319], ["Pt", "1f", 0.5, 0.5, 0], ["Au", "1h", 0.5, 0.5, 0.5]], "relaxed_in": "r²SCAN", "before_relaxation": {"source": "a calculated one from the Alexandria database", "space_group": "Pmmm", "cell": {"a": 2.769, "b": 3.844, "c": 5.509}, "sites": [["Fe", "2q", 0, 0, 0.2324], ["Pt", "1f", 0.5, 0.5, 0], ["Au", "1h", 0.5, 0.5, 0.5]]}}, "values": {"formation_energy_eV_per_atom": -0.125, "energy_above_hull_meV_per_atom": 64, "cohesive_energy_eV_per_atom": 4.73, "band_gap_eV": 0.0, "states_at_fermi_level_per_eV_per_atom": 0.49, "unenhanced_sommerfeld_coefficient_mJ_per_K2_per_mol_of_atoms": 1.16, "density_g_per_cm3": 14.46, "volume_Å3_per_atom": 14.46, "magnetic_order": "ferromagnetic", "kind_of_order_is_decided_in_this_method": true, "net_moment_μB_per_formula_unit": 6.7, "formation_energy_with_spin_orbit_eV_per_atom": -0.133, "band_gap_with_spin_orbit_eV": 0.0, "states_at_fermi_level_with_spin_orbit_per_eV_per_atom": 0.52, "dimensions_of_bonding": 3, "is_polar": false, "nearest_neighbours_Å": {"Fe–Fe": 2.53, "Fe–Pt": 2.68, "Pt–Au": 2.73}, "neighbours": {"Fe": "4 Fe (1 at 2.53, 2 at 2.75 and 1 at 2.93 Å), 4 Pt at 2.68 Å and 4 Au at 2.78 Å [cuboctahedron]", "Pt": "8 Fe at 2.68 Å, 2 Au at 2.73 Å and 2 Pt at 2.75 Å [cuboctahedron]", "Au": "2 Pt at 2.73 Å, 2 Au at 2.75 Å and 8 Fe at 2.78 Å [cuboctahedron]"}, "lowest_mixture_of_other_formulas": [{"formula": "Fe3Pt", "space_group": "Pm-3n", "share_of_atoms": 0.5, "formation_energy_eV_per_atom": -0.207, "structure_is_from": "Alexandria"}, {"formula": "FePt", "space_group": "P4/mmm", "share_of_atoms": 0.25, "formation_energy_eV_per_atom": -0.341, "structure_is_from": "the Materials Project"}, {"formula": "Au", "share_of_atoms": 0.25}], "energy_above_that_mixture_meV_per_atom": 64}, "notes_on_the_results": {"notes": ["The Fe₃Pt in the mixture lies 52 meV per atom below a measured form, which is in space group Pm-3m (COD 1523353)."]}, "run_times": {"relaxation_and_ground_state": ["The learned potential PET-OMat, first guess at the structure, which DFT may not use (4 atoms): 9 s on 4 vCPUs (Intel Xeon).", "r²SCAN single point, 22 runs: from 7 s (4 atoms, 144 k-points, spin-polarised) to 27 s (8 atoms, 360 k-points, spin-polarised, light settings) on 4 vCPUs (AMD EPYC), summing to 5.4 min.", "r²SCAN single point, 3 runs (8 atoms, spin-polarised): from 8 s (792 k-points) to 11 s (770 k-points) on 16 vCPUs (AMD EPYC), summing to 27 s.", "r²SCAN relaxation, 9 runs (spin-polarised): from 7 s (8 atoms, 336 k-points, 5 steps) to 38 s (8 atoms, 350 k-points, 15 steps) on 16 vCPUs, summing to 2.5 min.", "r²SCAN single point, 3 runs (8 atoms, spin-polarised, light settings): from 25 s (396 k-points) to 40 s (350 k-points) on 4 vCPUs (AMD EPYC), summing to 93 s.", "r²SCAN single point with band energies (4 atoms, 3,564 k-points, bands at 590 k-points, spin-polarised): 17 s on 16 vCPUs (AMD EPYC).", "r²SCAN single point with density of states (4 atoms, 2,592 k-points, spin-polarised): 17 s on 16 vCPUs (AMD EPYC).", "r²SCAN+SOC single point with density of states (4 atoms, 2,592 k-points): 37 s on 16 vCPUs (AMD EPYC).", "Together these used 95 vCPU-minutes."]}}